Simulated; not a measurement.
{"formula": "FeNiP", "space_group": "I-4m2", "property": "altermagnetism and spin splitting", "method": {"name": "r²SCAN", "program": "dft", "known_error": "Its classing of a given order agreed with a second analysis for all 137 antiferromagnets in our tests, so it is as sure as the calculated order and structure."}, "notes": ["The remaining notes are on the crystal's structure and ground state.", "r²SCAN puts the magnetic metals Cr, Fe and Co too low in energy beside many of their compounds, so one that has been made can seem unstable, most of all where that element is among its competing phases.", "r²SCAN can give a metal moments that are too large, or that the real one lacks, and can choose the wrong order."], "caution": "The crystal's structure or ground state is in some doubt; see the notes after the results.", "values": {"is_altermagnet": false, "largest_spin_moment_within_a_sphere_μB": 2.19}, "structure": {"cell": {"a": 3.658, "c": 5.421}, "sites": [["Fe", "2a", 0, 0, 0], ["Ni", "2b", 0, 0, 0.5], ["P", "2c", 0, 0.5, 0.25]], "relaxed_in": "r²SCAN", "starting_structure": "a calculated one from the Open Quantum Materials Database"}, "ground_state": {"method": "r²SCAN", "program": "dft", "energy_above_hull_meV_per_atom": 50, "magnetic_order": "antiferromagnetic"}, "notes_on_the_results": {"notes": ["In the calculated order, spins are parallel out to 3.66 Å, and opposed in all of the Fe–Fe pairs at 3.75 Å and in none at 5.17 Å. The real crystal's pattern can be another.", "It isn't an altermagnet, since a translation takes one spin's atoms to the other's, which makes the two spins' bands the same at every k-point. None of the orders that were searched is one.", "The remaining notes are on the crystal's structure and ground state.", "The crystal's relaxation began in space group F-43m with 3 atoms in the primitive cell, and didn't keep that symmetry.", "The crystal lies 50 meV per atom above another structure of this formula, one built by analogy with a form of FeCoP, in space group Pnma.", "Another structure of this formula, one from the Materials Project in space group P-62m, lies 39 meV per atom below the crystal."]}}